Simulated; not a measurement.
{"subject": "Diffusion of one Mo adatom on Cu(111) with Co in a quarter of its top layer", "series": ["Adatoms on Cu(111) with Co in a quarter of its top layer, in which the adatom changes", "Mo adatoms on Cu(111), with a solute in a quarter of its top layer, in which the solute changes"], "substrate": "The cell has Co₄Cu₆₀ and one adatom, in 10.08 × 10.08 Å at 60°, and is 21.7 Å high. It was cut from the fcc crystal (a = 3.564 Å in PBEsol), with close-packed rows along x, and its lowest 32 atoms are held. The added element's arrangement is a chosen model, p(2×2), and wasn't compared with others, such as mixed, clustered or misfitted ones. In PBEsol the slab's moments of over 0.3 μB are all parallel. The clean slab was relaxed in each semilocal method, also from one random shake, which found nothing lower by over 0.02 eV. No other reconstruction was tried, whatever the real face does.", "method": {"PBEsol": "Plane-wave PAW in the DFT code, with a cutoff of 420 eV (the middle of a smooth one), 3 × 3 k-points centred on Γ, Gaussian smearing of 0.15 eV extrapolated to zero, and a dipole correction. Spin is collinear, with a free moment. Each site and saddle is converged to 0.03 eV/Å on DFT's own forces, and each saddle's DFT curvature along its path is negative or nearly zero, unless a doubt says otherwise. Forces had an SCF tolerance of 1e-6 eV an atom, which is looser than the default. Each energy had the default, and the program's search for lower electronic states. In a magnetic slab that search keeps the order of the slab's moments.", "r²SCAN+rVV10": "Converged in the same way at its own lattice constant (-0.1%), with a cutoff of 510 eV. PBEsol's points didn't give its barriers, so it had a search of its own, from those paths.", "RPBE": "Converged in the same way at its own lattice constant (+3.1%), with a cutoff of 420 eV. Its points began at PBEsol's, and it had no search of its own for other sites or paths.", "search": "The learned potential PET-OMat-S v1.0.0, corrected to this case's 27 PBEsol points, proposed the structures. From 10 unlike places it found 3 sites and traced 4 paths between sites, and 4 exchanges with one surface atom, of which DFT followed the lowest if it came within about 0.6 eV of the hops. Every energy here is DFT's, but which sites a saddle joins, and the stability of each point in other directions, rest on that corrected potential.", "left_out": "The energies have no zero-point or thermal part, and no spin–orbit coupling. The cell is neutral, and the surface has no defects but those named."}, "known_errors": ["No measurement on a strained, capped, alloyed or partly covered metal was compared. Against 87 measured barriers on flat faces, mostly of metals, r²SCAN+rVV10's median error is 26% (0.08 eV), more often too high than too low, which misses our mark of 20%. Between cases that share an adatom or a substrate and differ by over 0.1 eV, it has the right order in 169 of 186 pairs, with a mean error of 47% of the mean difference. The measurements have errors too, and those of different laboratories sometimes differ severalfold. On the 67 that all three have, the median errors are 25% in r²SCAN+rVV10, 26% in PBEsol and 19% in RPBE.", "Against 26 measured adsorption energies of metal atoms, nearly all on metals, r²SCAN+rVV10's median error is 26% (0.53 eV; always guessing the measured median gives 15%), and it binds too strongly in 21. That misses our mark of 10%.", "A harder search from other starts, begun on another potential, was made for 24 random cases of this sort. It changed none of 31 barriers by over 0.03 eV, and 2 more had a value in only one of the searches. Rearranged structures are only met by chance, and it met one over 0.1 eV below the usual search's lowest in 1 of those cases. In one its lowest site was 1.6 eV (20%) higher.", "In 15 random cases on flat metals, two more layers with a finer k-mesh and more vacuum changed barriers by a mean of 0.01 eV (2% of their mean size) and at most 0.03 eV, and adsorption energies by a mean of 0.04 eV (1% or less of their mean size) and at most 0.14 eV. In 1 case the larger cell gave no barrier. In one more the two cells' lowest sites were unlike structures, 2.8 eV apart.", "In 11 random cases on flat metals, a wider cell changed barriers by a mean of 0.01 eV (3% of their mean size) and at most 0.07 eV, and adsorption energies by a mean of 0.04 eV (1% of their mean size) and at most 0.11 eV. In one more the two cells' lowest sites were unlike structures, 1.1 eV apart."], "meanings": "An adsorption energy is from the clean slab and the free atom, and is negative where the atom binds. A barrier for hopping is the highest saddle on the lowest route that was found from the adatom's lowest site to a copy of it, less that site's energy. A structure counts as rearranged, and not as a site, if an atom of the slab has left its place, or if the adatom lies over 2 Å below where it would touch the slab from above (by covalent radii). In an exchange the adatom takes a surface atom's place, and that atom becomes the adatom. Its barrier also counts from the lowest site.", "energies_eV": {"barrier for hopping, in the easiest direction": {"PBEsol": 1.263, "RPBE": 0.755}, "barrier for exchange with a surface atom": {"PBEsol": 1.165, "RPBE": 0.953}, "adsorption energy": {"PBEsol": -4.219, "r²SCAN+rVV10": -2.861, "RPBE": -2.877}, "energy after an exchange, from the adatom's lowest site": {"PBEsol": -1.197}}, "not_found": ["r²SCAN+rVV10 has no barrier for hopping in the easiest direction, as it didn't converge on a saddle at the top of the path."], "agreement_between_methods": ["The barrier for hopping spans 0.508 eV among these 2 methods, or 50% of their mean size.", "The adsorption energy spans 1.358 eV among these 3 methods, or 41% of their mean size.", "Of the easiest hop and exchange, the easiest hop is lower in RPBE, while exchange is lower in PBEsol.", "They agree on the sign of each energy that more than one of them gives."], "rates_per_second": {"about": "At 25, 100, 250 and 400 °C, for crossing one copy of that saddle from the site that its barrier counts from, by transition-state theory with no tunnelling or recrossing. Every method takes PBEsol's prefactors, which treat the adatom alone, on a held slab, as a quantum harmonic oscillator. The prefactors haven't been checked against measurements, and an error of 0.1 eV in a barrier changes a rate 49-fold at 25 °C and 5.6-fold at 400 °C.", "hopping, in the easiest direction": {"prefactor": "3.6e12, 3.5e12, 3.5e12, 3.5e12 (from vibrations of 1.5, 3.2 and 6.7 THz at the site, and 2.1 and 4.5 THz across the saddle)", "PBEsol": "1.6e-9, 3.1e-5, 2.4e0, 1.2e3", "RPBE": "6.2e-1, 2.2e2, 1.9e5, 7.7e6", "fastest_over_slowest": "3.9e8, 7.3e6, 7.8e4, 6.4e3"}, "exchange with a surface atom": {"prefactor": "3.6e12, 3.5e12, 3.5e12, 3.5e12 (assumed to be that for hopping in the easiest direction, so these rates may be tenfold off or more)", "PBEsol": "7.2e-8, 6.5e-4, 2.1e1, 6.6e3", "RPBE": "2.8e-4, 4.7e-1, 2.3e3, 2.5e5", "fastest_over_slowest": "3.8e3, 7.3e2, 1.1e2, 39"}}, "routes_in_PBEsol": {"barrier for hopping, in the easiest direction": "Routes of this height span the whole plane. On the corrected potential one of them has 4 moves, of 0.4, 3.6, 0.4 and 1.1 Å, and advances by (-2.5, -4.4) Å.", "barrier for exchange with a surface atom": "On the corrected potential the Cu atom that is pushed out ends 3.6 Å from where the adatom was."}, "sites_and_saddles_in_PBEsol": {"lowest site": {"place": "0.6 Å from a bridge", "nearest_neighbours_A": "1 Co at 2.02", "height_over_the_clean_slab's_outermost_atom_A": 1.62, "most_displaced_atom_of_the_slab": "Co, by 0.18 Å", "adatom's_Bader_charge_e": 0.43, "adatom's_Hirshfeld_moment_muB_along_the_top_layer's": 1.75, "change_in_the_work_function_eV": -0.76, "atoms_around_the_adatom_A": "Mo 0.00 0.00 0.00; Co -0.84 0.23 -1.82; Cu 1.88 0.19 -1.61; Cu 0.56 -1.99 -1.55; Cu 0.54 2.34 -1.53; Cu -1.98 -1.98 -1.57; Cu -1.99 2.39 -1.59; Cu -3.27 0.19 -1.60; Cu 0.53 -0.53 -3.68; Cu 3.07 -2.00 -1.60; Cu -0.72 1.68 -3.70"}, "saddle of the hop": {"energy_over_the_lowest_site_eV": 1.263, "place": "an hcp hollow (above an atom of the second layer)", "nearest_neighbours_A": "2 Cu at 2.48, 1 Cu at 2.49", "height_over_the_clean_slab's_outermost_atom_A": 1.93, "most_displaced_atom_of_the_slab": "Cu, by 0.07 Å", "adatom's_Bader_charge_e": 0.41, "adatom's_Hirshfeld_moment_muB_along_the_top_layer's": 3.64, "change_in_the_work_function_eV": -0.77, "adatom's_rough_share_of_the_motion_along_the_path": 0.79, "atoms_around_the_adatom_A": "Mo 0.00 0.00 0.00; Cu 0.00 -1.51 -1.97; Cu -1.31 0.77 -1.96; Cu 1.31 0.77 -1.96; Co -2.49 -1.43 -1.94; Co 2.50 -1.43 -1.94; Co 0.00 2.90 -1.94; Cu 0.00 0.01 -3.99"}, "saddle of the exchange": {"energy_over_the_lowest_site_eV": 1.165, "nearest_neighbours_A": "1 Co at 2.04, 1 Cu at 2.38, 1 Cu at 2.40", "height_over_the_clean_slab's_outermost_atom_A": 1.28, "most_displaced_atom_of_the_slab": "Cu, by 1.76 Å, with its neighbours 1 Co at 2.27, 1 Cu at 2.33, 1 Mo at 2.38 Å", "adatom's_Bader_charge_e": 0.51, "adatom's_Hirshfeld_moment_muB_along_the_top_layer's": 1.29, "change_in_the_work_function_eV": -0.47, "adatom's_rough_share_of_the_motion_along_the_path": 0.41, "atoms_around_the_adatom_A": "Mo 0.00 0.00 0.00; Co 1.04 1.00 -1.44; Cu -0.47 -2.33 0.11; Cu -1.69 1.06 -1.34; Cu 2.11 -1.25 -1.20; Cu -2.58 -1.24 -1.14; Cu -0.33 0.18 -3.28; Cu -0.31 3.13 -1.27; Cu 3.48 0.90 -1.27; Cu 0.96 -3.48 -1.31; Cu 0.92 -1.97 -3.30; Cu 2.20 0.18 -3.34; Cu 2.20 3.12 -1.26; Co -1.62 -3.53 -1.43; Cu -1.56 -1.99 -3.31"}, "end of the exchange": {"energy_over_the_lowest_site_eV": -1.197, "nearest_neighbours_A": "1 Co at 2.34, 1 Co at 2.45, 1 Cu at 2.54, 1 Cu at 2.57, 2 Cu at 2.58, 2 Cu at 2.59, 2 Cu at 2.60", "height_over_the_clean_slab's_outermost_atom_A": 0.08, "most_displaced_atom_of_the_slab": "Cu, by 2.59 Å, with its neighbours 1 Co at 2.31, 1 Cu at 2.37, 1 Mo at 2.54 Å", "place": "in the place of the atom that it pushed out", "adatom's_Bader_charge_e": 0.54, "adatom's_Hirshfeld_moment_muB_along_the_top_layer's": 0.07, "change_in_the_work_function_eV": -0.31, "atoms_around_the_adatom_A": "Mo 0.00 0.00 0.00; Co 1.18 2.02 -0.09; Co -1.18 -2.14 -0.13; Cu -1.52 -0.94 1.81; Cu -1.33 2.20 -0.03; Cu -0.01 1.44 -2.14; Cu 2.58 -0.07 -0.04; Cu -1.26 -0.75 -2.13; Cu 1.28 -0.77 -2.12; Cu 1.32 -2.24 -0.03; Cu -2.60 0.04 -0.06; Cu 2.52 1.41 -2.10; Cu -2.52 1.43 -2.11; Cu 0.02 -2.94 -2.12"}}, "in_the_other_searches": {"r²SCAN+rVV10": {"lowest site": {"place": "0.4 Å from an fcc hollow (above no atom of the second layer)", "nearest_neighbours_A": "1 Co at 2.32, 1 Cu at 2.61, 1 Cu at 2.62", "size_of_the_adatom's_moment_muB": 3.78}}}, "clean_surface": {"work_function_eV": {"PBEsol": 4.97, "r²SCAN+rVV10": 4.96, "RPBE": 4.58}, "top_layer's_d_band_centre_from_the_Fermi_level_eV": {"PBEsol": {"Co": -1.06, "Cu": -2.46}}, "largest_Hirshfeld_moment_of_an_atom_muB": {"PBEsol": 1.55, "r²SCAN+rVV10": 1.91, "RPBE": 1.76}}, "free_atom": {"moment_muB": {"PBEsol": 6.0, "r²SCAN+rVV10": 6.0, "RPBE": 6.0}}, "notes_on_the_results": {"doubts": ["The methods give the adatom unlike spins at its lowest site, with 1.7 μB in PBEsol, 3.8 μB in r²SCAN+rVV10 and 2.3 μB in RPBE."]}, "run_times": ["r²SCAN+rVV10 relaxation of a bulk metal in the DFT code (1 atoms): 8 s on 8 vCPUs (AMD EPYC).", "r²SCAN+rVV10 relaxation of a clean slab (64 atoms): 3,231 s on 16 vCPUs (AMD EPYC).", "PBEsol relaxation of a bulk metal in the DFT code (1 atoms): 7 s on 8 vCPUs (AMD EPYC).", "PBEsol relaxation of a clean slab, 2 runs (64 atoms): 38 to 517 s each on 16 vCPUs (AMD EPYC).", "search for sites and paths on the learned potential PET-OMat-S v1.0.0 (65 atoms): 293 s on 8 vCPUs (AMD EPYC).", "PBEsol single points that steer the search in the DFT code, 7 runs (65 atoms): 151 to 1,426 s each on 16 vCPUs (AMD EPYC, AMD EPYC 9755, Intel Xeon).", "search for sites and paths on the learned potential PET-OMat-S v1.0.0, corrected to the DFT points so far, 9 runs (65 atoms): 136 to 378 s each on 8 vCPUs (AMD EPYC).", "PBEsol points that settle a minimum, and its search for lower states, in the DFT code, 2 runs (65 atoms): 1,200 to 2,911 s each on 16 vCPUs (AMD EPYC, Intel Xeon).", "PBEsol points that settle a saddle, and its search for lower states, in the DFT code, 3 runs (65 atoms): 846 to 2,924 s each on 16 vCPUs (AMD EPYC, AMD EPYC 9755, Intel Xeon).", "PBEsol single point of a clean slab, with the search for lower states, in the DFT code (64 atoms): 455 s on 16 vCPUs (AMD EPYC).", "PBEsol states of a free atom in the DFT code (1 atoms): 10 s on 8 vCPUs (AMD EPYC).", "PBEsol single points for the adatom's vibrations in the DFT code, 2 runs (65 atoms): 351 to 549 s each on 16 vCPUs (Intel Xeon).", "r²SCAN+rVV10 single point of a clean slab, with the search for lower states, in the DFT code (64 atoms): 2,646 s on 16 vCPUs (AMD EPYC).", "r²SCAN+rVV10 states of a free atom in the DFT code (1 atoms): 32 s on 8 vCPUs (AMD EPYC).", "r²SCAN+rVV10 points that settle a minimum, and its search for lower states, in the DFT code, 3 runs (65 atoms): 4,569 to 12,203 s each on 16 vCPUs (AMD EPYC, Intel Xeon, Intel Xeon Platinum 8259CL).", "r²SCAN+rVV10 points that settle a saddle, and its search for lower states, in the DFT code, 8 runs (65 atoms): 1,078 to 22,139 s each on 16 vCPUs (AMD EPYC, Intel Xeon, Intel Xeon 6975P-C).", "r²SCAN+rVV10 single points that steer the search in the DFT code, 4 runs (65 atoms): 377 to 1,000 s each on 16 vCPUs (AMD EPYC).", "RPBE relaxation of a bulk metal in the DFT code (1 atoms): 6 s on 8 vCPUs (AMD EPYC).", "RPBE relaxation of a clean slab, 2 runs (64 atoms): 41 to 1,296 s each on 16 vCPUs (AMD EPYC).", "RPBE single point of a clean slab, with the search for lower states, in the DFT code (64 atoms): 1,480 s on 16 vCPUs (AMD EPYC).", "RPBE states of a free atom in the DFT code (1 atoms): 9 s on 8 vCPUs (AMD EPYC).", "RPBE points that settle a minimum, and its search for lower states, in the DFT code (65 atoms): 6,276 s on 16 vCPUs (Intel Xeon).", "RPBE points that settle a saddle, and its search for lower states, in the DFT code, 2 runs (65 atoms): 4,741 to 9,076 s each on 16 vCPUs (Intel Xeon)."]}